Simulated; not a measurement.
{"formula": "Th2CoNi", "space_group": "P2_1/m", "property": "plasma frequency and Fermi velocity", "method": {"name": "r²SCAN", "program": "The DFT code and BoltzTraP2 26.3.1", "known_error": "In our tests on 28 metals, its plasma frequencies missed the measured ones by 13% in the median and were mostly too high, most of all in the magnets Fe and FeSn, at 1.7 and 2.6 times the measured."}, "notes": ["BoltzTraP2 interpolated the bands from 6944 irreducible k-points. The sums over the Fermi surface are at 300 K, without spin–orbit coupling. The plasma frequency is Drude's, unscreened. All electrons are taken to have one mean free path λ, which isn't calculated. Correlations that make electrons heavier are left out."], "values": {"plasma_frequency_eV": 4.75, "rms_fermi_velocity_1e5_m_per_s": 5.44, "resistivity_times_mean_free_path_1e-16_ohm_m2": 12.4, "lowest_plasma_frequency_eV": 3.86, "highest_plasma_frequency_eV": 5.45, "resistivity_times_mean_free_path_along_best_axis_1e-16_ohm_m2": 9.47, "resistivity_times_mean_free_path_along_worst_axis_1e-16_ohm_m2": 17.9}, "structure": {"cell": {"a": 5.875, "b": 4.098, "c": 7.424, "beta": 109.04}, "sites": [["Th", "2e", 0.234, 0.25, 0.43], ["Th", "2e", 0.2345, 0.25, 0.9406], ["Co", "2e", 0.6919, 0.25, 0.7915], ["Ni", "2e", 0.6661, 0.25, 0.2928]], "relaxed_in": "r²SCAN", "starting_structure": "a calculated one from the Open Quantum Materials Database"}, "ground_state": {"method": "r²SCAN", "program": "dft", "energy_above_hull_meV_per_atom": 0, "magnetic_order": "none"}, "notes_on_the_results": {"notes": ["The plasma frequency is 5.45 eV along b, 4.82 at 4° from c and 3.86 at 4° from the normal to the bc plane, with a root mean square of 4.75. On their own k-mesh, these sums have 0.62 states per eV and atom at the Fermi level.", "The resistivity times λ is 9.47 × 10⁻¹⁶ Ω m² along b, 12.3 at 3° from c and 17.9 at 3° from the normal to the bc plane, with a harmonic mean of 12.4."]}, "run_times": {"this_property": ["r²SCAN single point with band energies, 15 runs (8 atoms, 270 k-points): from 14 s (bands at 124 k-points) to 42 s (bands at 1,157 k-points) on 16 vCPUs (Intel Xeon), summing to 7.1 min.", "BoltzTraP2, band interpolation and Boltzmann transport, 4 runs (8 atoms, 6 bands): from 5 s (124 irreducible k-points) to 38 s (2,508 irreducible k-points) on 4 vCPUs (AMD EPYC), summing to 56 s.", "BoltzTraP2, band interpolation and Boltzmann transport (8 atoms, 6 bands, 6,944 irreducible k-points): 94 s on 32 vCPUs (Intel Xeon).", "Together these used 2.8 vCPU-hours."]}}